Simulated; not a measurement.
{"series": "Permittivity and gap: rutile TiO₂ with 2 In for Ti and 1 M for Ti in 8 formula units, in the lowest arrangement found, stress-free", "what_changes": "M", "about": "These values are gathered from the members' own records, and the series may have further members that aren't given here. A pair of members is compared in the methods that have both. The methods disagree on it if two put it in opposite orders, each by more than any stated margin, and it's otherwise too close to tell if one is within that margin. Signs are counted likewise. A percentage is null where the mean size is within the margin. Agreement between methods doesn't show that they're right.", "quantities": [{"quantity": "1000 over the mean static permittivity", "methods_and_checks": ["DFT in VASP at 0 K, in small ordered cells, from structures that the learned potential PET-MAD proposed. Each functional has its own relaxations. A ferroelectric cell's permittivity is that of one frozen domain. So a dopant or strain that makes it more polar can lower it here, and yet raise it at room temperature, by bringing the Curie point nearer. No such permittivity has a check against measurements. Of the checks against measurements that bear on such cells, r²SCAN+rVV10 passed 1 and missed 3, as the members' records say. It missed the check of changes with doping and alloying. A doped cell is one arrangement in one shape of cell, either of which can decide the sign of a change. Undoped rutile TiO₂ is much too soft here. Its permittivity in r²SCAN+rVV10 is about 270 along a and 440 along c, against a measured 90 and 167 at room temperature, and 115 and 251 at 4 K (Samara and Peercy). So it probably turns polar too readily with strain or dopants. In PBEsol even the stress-free crystal distorts, by its vibration at (½, ½, ¼), which the real one doesn't."], "agreement": {"margin": 0.4, "all methods": {"on_each_pair's_order": {"agree": 1, "disagree": 0}}, "LDA against r²SCAN+rVV10": {"on_each_pair's_order": {"agree": 1, "disagree": 0}, "mean_difference": -0.6, "mean_absolute_difference_as_percent_of_the_mean_size": 4.1}}}, {"quantity": "the permittivity between fields of ±1 MV/cm along the most polarisable axis", "methods_and_checks": ["DFT in VASP at 0 K, in small ordered cells, from structures that the learned potential PET-MAD proposed. Each functional has its own relaxations. Of the checks against measurements that bear on such cells, r²SCAN+rVV10 passed none and missed 1, as the members' records say. A doped cell is one arrangement in one shape of cell, either of which can decide the sign of a change."], "agreement": {"margin": 2.4, "all methods": {"on_each_pair's_order": {"agree": 1, "disagree": 0}}, "LDA against r²SCAN+rVV10": {"on_each_pair's_order": {"agree": 1, "disagree": 0}, "mean_difference": -0.4, "mean_absolute_difference_as_percent_of_the_mean_size": 1.7}}}, {"quantity": "the gap, in eV", "methods_and_checks": ["DFT in VASP at 0 K, in small ordered cells, from structures that the learned potential PET-MAD proposed. Each functional has its own relaxations, but for the hybrids and any G₀W₀, which are on the r²SCAN+rVV10 structures. Of the checks against measurements that bear on such cells, HSE06 passed 1 and missed none, as the members' records say. A doped cell is one arrangement in one shape of cell, either of which can decide the sign of a change."], "agreement": {"margin": 0.02, "all methods": {"on_each_pair's_order": {"agree": 1, "disagree": 0}}, "LDA against r²SCAN+rVV10": {"on_each_pair's_order": {"agree": 1, "disagree": 0}, "mean_difference": -0.44, "mean_absolute_difference_as_percent_of_the_mean_size": 17.6}, "HSE06 against r²SCAN+rVV10": {"on_each_pair's_order": {"agree": 1, "disagree": 0}, "mean_difference": 1.14, "mean_absolute_difference_as_percent_of_the_mean_size": 45.5}, "dielectric-dependent hybrid against r²SCAN+rVV10": {"on_each_pair's_order": {"agree": 1, "disagree": 0}, "mean_difference": 1.1, "mean_absolute_difference_as_percent_of_the_mean_size": 44.1}}}]}